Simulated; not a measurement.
{"formula": "CaCuAs", "space_group": "P6_3/mmc", "property": "point defect", "of": {"defect": "La on Ca's site"}, "method": {"name": "DD-RSH-CAM supercell at one k-point, with the atoms held where r²SCAN left them after a search in PBEsol, and corrected for its size", "program": "VASP 6.6.1, with our DFT code for the band gap and the permittivities, and pydefect 0.10.1 for the correction", "known_error": "Seventeen donors' levels were 0.19 eV from measured ones on average, but the six deeper than 0.1 eV were 0.4 off and the worst 1.7."}, "notes": ["Charges from +1 to −3 were calculated, in a supercell of 48 atoms whose images lie 10.7 Å apart. There, at one mean-value k-point, away from Γ, VASP relaxed 18 defect structures with PBEsol, and then, with r²SCAN, the best at each charge that the defect held. A relaxation stops, often at its first step in the second functional, once it is predicted to gain under 4 meV more in the first or 8 meV in the second, and that gain is counted. One that runs out of steps may have up to 50 meV left. The size correction (after Kumagai and Oba) uses a static permittivity of 20 to 22 by axis.", "Only the nearest neighbours are listed, so longer bonds may be left out."], "caution": "Some of these results are doubtful; see the notes after them.", "structure": {"cell": {"a": 4.158, "c": 7.945}, "sites": [["Ca", "2a", 0, 0, 0], ["Cu", "2c", "1/3", "2/3", 0.25], ["As", "2d", "1/3", "2/3", 0.75]], "relaxed_in": "r²SCAN", "starting_structure": "a calculated one from the Materials Project"}, "values": {"host_band_gap_eV": 0.62}, "ground_state": {"method": "r²SCAN", "program": "our DFT code", "energy_above_hull_meV_per_atom": 0, "magnetic_order": "none"}, "notes_on_the_results": {"notes": ["VASP then ran DD-RSH-CAM on three of the defect's structures and on the perfect cell, with the atoms held. Those are the states that were stable in r²SCAN or might become so, with any other spin that lay lowest in PBEsol but that neither of the two could hold, and the hybrid hasn't tested any other charge. The valence-band top is the perfect cell's highest level, moved by r²SCAN's step from its k-point to the true top, and the gap of 0.6 eV is DD-RSH-CAM's by our DFT code. DD-RSH-CAM's share of exact exchange falls from 100% at short range to 8% at long range, which is the inverse of the crystal's electronic permittivity, and is half way between at 0.4 Å. In our tests DD-RSH-CAM gives Cu₂O its measured gap, but makes those of CuCl, CuBr and CuI 0.5 to 0.8 eV too wide.", "The study in r²SCAN has these doubts. At a charge of 0 the electron settles on La, whose empty 4f levels r²SCAN puts too low, so that charge's energy and levels aren't settled. The hybrid ran only on its structures, so a level beside a charge of 0 isn't settled here either.", "A carrier is widely spread in the hybrid. In so small a cell its exchange with itself and the size correction then make its level too deep, so that isn't settled.", "As the Fermi level rises through the gap, the defect's charge seems to go from +1 to 0. (+1/0) isn't settled, and came out 0.35 eV above the valence-band top and 0.27 eV below the conduction-band bottom. No negative state was found to be stable in the gap (though the crossing (0/−2) lies only 0.03 eV inside the conduction band).", "Counting from the valence-band top, the study from r²SCAN's energies, in HSE06's gap of 0.5 eV, has (+1/0) at 0.35 eV. That puts (+1/0) 0.17 eV below HSE06's conduction-band bottom. Not all of that study's levels are settled.", "At a charge of +1, it has 6 As at 3.11 Å, 6 Cu at 3.13 Å and 8 Ca at 3.99 to 4.18 Å, where Ca had 6 Cu at 3.12 Å, 6 As at 3.12 Å and 8 Ca at 3.97 to 4.16 Å. At a charge of 0, with one unpaired electron and 37% of the atoms' spin on one La, it has 6 Cu at 3.11 to 3.15 Å, 6 As at 3.13 to 3.16 Å and 8 Ca at 4.01 to 4.16 Å, where Ca had 6 Cu at 3.12 Å, 6 As at 3.12 Å and 8 Ca at 3.97 to 4.16 Å.", "At a charge of 0 a carrier has a wide orbital, which in so small a cell gains up to 0.15 eV too much by exchange with itself, so it may be bound that much less.", "Where La has a partly filled d or f shell, its levels are less sure, since its structures and spins come from semilocal functionals, and a hybrid too can misplace such a shell. At a charge of −1 the extra electrons spread widely from each of the search's usual starting structures that settled in PBEsol, whose conduction band lies too low. So four distorted starting structures were relaxed again at a k-point where that band lies 0.09 eV higher. None gave a settled structure with those electrons localised in the gap. A DX centre isn't ruled out.", "The remaining notes are on the crystal's structure and ground state.", "In r²SCAN, a gap as narrow as this crystal's is often half the real one, or less."]}, "run_times": {"this_property": ["Our DFT code, r²SCAN DFPT permittivity and Born charges with their ground state (6 atoms, 256 k-points, further k-points of its own for the field's response): 1.9 min on 4 vCPUs (AMD EPYC).", "Our DFT code, RPA@r²SCAN dielectric matrix at one q-point with its ground state (6 atoms, 4 k-points, 1,068 empty bands, 150 eV screening cutoff): 7 s on 16 vCPUs (AMD EPYC).", "Our DFT code, DD-RSH-CAM single point (6 atoms, 196 k-points): 31 s on 16 vCPUs (AMD EPYC).", "Our DFT code, DD-RSH-CAM's screened stand-in single point with band energies, 2 runs (6 atoms, 196 k-points): 42 s (bands at 2 k-points) and 42 s (bands at 1 k-point) on 16 vCPUs (AMD EPYC).", "Our DFT code, r²SCAN single point (6 atoms, 108 k-points): 4 s on 4 vCPUs (AMD EPYC).", "Our DFT code, HSE06 single point with band energies (6 atoms, 196 k-points, bands at 2 k-points): 40 s on 16 vCPUs (AMD EPYC).", "Our DFT code, r²SCAN single point with band energies (6 atoms, 196 k-points, bands at 4 k-points): 6 s on 4 vCPUs (AMD EPYC).", "Our DFT code, r²SCAN DFPT Γ-point phonons, permittivity and Born charges with their ground state (6 atoms, 256 k-points, further k-points of its own for the field's response): 41 s on 16 vCPUs (AMD EPYC).", "pydefect, finite-size charge corrections, 22 runs: 2 to 3 s each on 4 vCPUs, summing to 50 s.", "Its runs, timed or not, include those on the perfect crystal, and the semilocal search for the defect's structures."]}}